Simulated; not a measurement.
{"property": "cleavage", "host": "ZrB2", "host_structure": "AlB2-type", "plane": "(1 0 -1 0)", "series": ["The cleavage of AlB2-type ZrB2", "The cleavage of AlB2-type crystals on (1 0 -1 0)"], "definition": "The work of separation is the energy to part the crystal at a cut, per unit area, and so is the sum of the two new faces' energies. The rigid one moves the two sides apart with no atom relaxed, and the traction is its slope with the opening. The cut is the one with the lowest relaxed work that was found in the plane's own cell, and the lowest work also counts any wider cell that was searched. Griffith's toughness is the stress intensity at which a sharp mode-I crack on this plane releases the lowest work, by anisotropic elasticity in plane strain. It is given as a range over the directions of the crack's front. It leaves out lattice trapping and plastic flow, so a ductile metal's real toughness is far higher. The z axis is the plane's normal, so a slab's upper face is (1 0 -1 0).", "method": "r²SCAN in VASP 6.6.1 (a patched build), on 18 atoms that are 16.5 Å thick, in a cell of 3.17 × 3.55 Å, with about 12.5 Å of vacuum once they're apart. The learned potential PET-MAD ranked 3 cuts of the plane's own cell, and searched the lowest for other forms, in 92 relaxations from shakes and bursts of heat. It searched 3 doubled cells likewise, for reconstructions and stepped cuts, in 1132 more. r²SCAN then relaxed the starts that are listed, and every value and structure here is DFT's. No atom was added or removed, and a reconstruction of a longer period would be missed. Proposed forms in which a layer peels off were left out, since in a metastable crystal they begin another phase. So were clean faces on which the search's heat or hard shakes had put an atom on another element's site, or sunk one metal below another, which takes diffusion. The slab's middle, with 4 of its atoms, was held as in the crystal. The rest was relaxed on 64 k-points, and the energy is on 192 k-points, with Methfessel–Paxton smearing of 0.2 eV and, where its faces differ, a dipole correction. A relaxation had that only if the slab has a gap and its two vacuum levels differ by over 1 eV. The closed cell has the same points in the plane, and its cut was opened by lengthening its third vector, with fewer points along that as it opens, which can move the curve's tail by up to 3% of the work. All values are from plane waves to 600 eV and the PAW datasets Zr_sv_GW and B_GW. Stresses were corrected for the basis's Pulay stress. Moments, parallel on each face, were tried on any d elements among the atoms that lose bonds. A magnetic state is given if it's over 4 meV lower, so where moments are just setting in, a traction can be too high by a few per cent of the peak. PBEsol, RPBE and r²SCAN+rVV10 repeated the key energies, and the traction at r²SCAN's peak, as single points on its structures, strained to their own lattices, but for r²SCAN+rVV10, which is on r²SCAN's. The other functionals had the starting moments of r²SCAN's magnetic states, and tried no others. Bader's charges are from critic2. Neighbours are listed out to 2.23 Å, or to 1.22 times the nearest one's distance if that is more, and gaps are those on the k-mesh. There is no spin–orbit coupling, zero-point motion or temperature.", "known_errors": "The main method missed its check against published measurements, most of them taken from abstracts or at second hand: Griffith's toughness was off by 64% (1.3 MPa√m) at the median of 12 measured planes of metallic crystals, and too low in 9, as plastic flow adds to the real one, and the order was right in 60% of the pairs whose measurements differ by over 30%. The plane of lowest toughness was one that is seen to cleave most readily in 36 of 47 crystals. In a sample of planes, a finer k-mesh or a thicker slab moved the work by under 1%, but by 3% where a face reconstructs deeply. Single points in a second code, our DFT code, on the same structures gave most works within 2%, and all within about 4%. With dispersion a slab still attracts its images: twice the vacuum raised such functionals' works by up to 0.013 J/m², which is 3% of a layered crystal's. A harder search of the wider cells was then added wherever a wider form competes, except in metallic elements, but such a plane may have a still lower one. The traction is that of the cut of the lowest rigid work, and on the learned potential another cut's peak is over 10% lower in 4% of planes.", "doubts": ["Some of these results are doubtful; see the notes after them."], "rigid_work_of_separation_J_per_m2": {"r2SCAN": 9.04, "PBEsol": 9.44, "RPBE": 8.25, "r2SCAN+rVV10": 9.57}, "relaxed_work_of_separation_J_per_m2": {"r2SCAN": 7.92, "PBEsol": 8.43, "RPBE": 7.23, "r2SCAN+rVV10": 8.46}, "relaxed_work_of_separation_in_a_wider_cell_J_per_m2": {"r2SCAN": 7.34, "PBEsol": 7.89, "RPBE": 6.64, "r2SCAN+rVV10": 7.93}, "agreement_on_the_lowest_work": "The methods span 1.29 J/m², or 17% of their mean size.", "peak_traction_GPa": {"r2SCAN": 54.0, "PBEsol": 56.8, "RPBE": 50.8, "r2SCAN+rVV10": 55.1}, "agreement_on_the_traction": "The methods span 6 GPa, or 11% of their mean size.", "opening_at_the_peak_r2SCAN_ang": 0.6, "Griffith_toughness_r2SCAN_MPa_sqrt_m": [2.01, 2.05], "stiffness_along_the_normal_r2SCAN_GPa": 575, "cut": {"bonds_broken_in_the_cell": "1 B–B of 1.83 Å, 6 Zr–B of 2.55 Å", "outermost_atoms": "1 B on the upper face and 1 Zr on the lower", "gap_between_its_atomic_planes_ang": 0.91, "bonds_broken_per_nm2": 62.2, "rigid_work_per_broken_bond_r2SCAN_eV": 0.91}, "perfect_crystal_r2SCAN": {"space_group": "P6/mmm (191)", "conventional_cell_to_which_the_indices_refer": {"a_ang": 3.168, "c_ang": 3.551, "gamma": 120.0}, "atoms": [{"element": "Zr", "neighbours_ang": "12 B at 2.549", "bader_charge_e": 1.62}, {"element": "B", "neighbours_ang": "3 B at 1.829", "bader_charge_e": -0.81}]}, "rigid_opening_r2SCAN": {"columns": ["opening_ang", "energy_J_per_m2", "traction_GPa"], "rows": ["0 | 0.0 | -0.04", "0.15 | 0.237 | 29.1", "0.3 | 0.806 | 45.2", "0.45 | 1.546 | 52.5", "0.6 | 2.349 | 54.0", "0.8 | 3.402 | 50.7", "1.05 | 4.574 | 42.2", "1.4 | 5.803 | 28.4", "1.9 | 6.934 | 18.5", "2.6 | 7.95 | 11.0", "3.6 | 8.676 | 4.38", "apart | 9.042 | –"]}, "starts_on_the_coarser_mesh_r2SCAN": [{"start": "the rigid cut", "work_J_per_m2": 7.92, "ended": "as the one given"}, {"start": "the rigid cut", "cut": {"bonds_broken_in_the_cell": "2 B–B of 1.83 Å, 4 Zr–B of 2.55 Å", "outermost_atoms": "1 B on both faces", "gap_between_its_atomic_planes_ang": 0.91}, "work_J_per_m2": 8.38}, {"start": "a shake of the best", "work_J_per_m2": 7.92}, {"start": "the potential's lowest", "cells": 2, "cut": "another, which is stepped", "work_J_per_m2": 7.35}, {"start": "the potential's lowest", "cells": 2, "cut": "another, which is stepped", "work_J_per_m2": 7.5}, {"start": "a trial of moments", "cells": 2, "cut": "another, which is stepped", "work_J_per_m2": 7.34, "ended": "as the one given"}], "relaxed_slab_r2SCAN": {"work_function_eV": {"upper_face": 4.84, "lower_face": 3.88}, "outermost_atoms_of_the_upper_face": [{"element": "B", "depth_ang": 0.0, "moved_outwards_ang": -0.31, "moved_sideways_ang": 0.0, "neighbours_ang": "2 B at 1.668", "bader_charge_e": -0.72}, {"element": "B", "depth_ang": 0.52, "moved_outwards_ang": 0.08, "moved_sideways_ang": 0.0, "neighbours_ang": "2 B at 1.668, 1 B at 1.907", "bader_charge_e": -0.06}, {"element": "Zr", "depth_ang": 1.53, "moved_outwards_ang": -0.02, "moved_sideways_ang": 0.0, "neighbours_ang": "2 B at 2.347, 2 B at 2.532, 4 B at 2.542, 4 B at 2.585", "bader_charge_e": 1.63}, {"element": "B", "depth_ang": 2.43, "moved_outwards_ang": 0.0, "moved_sideways_ang": 0.0, "neighbours_ang": "2 B at 1.826, 1 B at 1.907", "bader_charge_e": -0.84}], "outermost_atoms_of_the_lower_face": [{"element": "Zr", "depth_ang": 0.0, "moved_outwards_ang": -0.06, "moved_sideways_ang": 0.0, "neighbours_ang": "2 B at 2.493, 4 B at 2.528", "bader_charge_e": 1.29}, {"element": "B", "depth_ang": 0.85, "moved_outwards_ang": 0.0, "moved_sideways_ang": 0.0, "neighbours_ang": "2 B at 1.820", "bader_charge_e": -1.26}, {"element": "B", "depth_ang": 1.75, "moved_outwards_ang": 0.02, "moved_sideways_ang": 0.0, "neighbours_ang": "2 B at 1.820, 1 B at 1.863", "bader_charge_e": -0.84}], "structure": {"cell_ang": [[3.168, 0.0, 0.0], [0.0, 3.551, 0.0], [0.0, 0.0, 28.0]], "atoms_ang": ["Zr 1.584 0.000 6.308", "B 0.000 -1.776 7.161", "B 1.584 -1.776 8.058", "Zr 3.168 0.000 8.982", "B 1.584 -1.776 9.921", "B 3.168 -1.776 10.826", "Zr 4.751 0.000 11.731", "B 3.168 -1.776 12.651", "B 4.751 -1.776 13.565", "Zr 6.335 0.000 14.480", "B 4.751 -1.776 15.394", "B 6.335 -1.776 16.307", "Zr 7.919 0.000 17.215", "B 6.335 -1.776 18.141", "B 7.919 -1.776 19.050", "Zr 9.503 0.000 19.946", "B 7.919 -1.776 20.957", "B 9.503 -1.776 21.480"]}}, "slab_in_the_wider_cell_r2SCAN": {"cell": "3.17 × 7.10 Å", "sort": "a stepped cut, which shares the atoms otherwise between the sides", "work_function_eV": 4.17, "moment_muB_per_cell": 0.96, "outermost_atoms_of_either_face": [{"element": "B", "depth_ang": 0.0, "neighbours_ang": "2 B at 1.666", "bader_charge_e": -0.76, "moment_muB": 0.18}, {"element": "B", "depth_ang": 0.52, "neighbours_ang": "2 B at 1.666, 1 B at 1.896", "bader_charge_e": -0.2, "moment_muB": -0.03}, {"element": "Zr", "depth_ang": 1.53, "neighbours_ang": "1 B at 2.347, 2 B at 2.522, 4 B at 2.544, 2 B at 2.589", "bader_charge_e": 1.55, "moment_muB": 0.03}, {"element": "B", "depth_ang": 2.41, "neighbours_ang": "2 B at 1.823, 1 B at 1.896", "bader_charge_e": -0.82, "moment_muB": 0.0}, {"element": "B", "depth_ang": 2.45, "neighbours_ang": "2 B at 1.811", "bader_charge_e": -1.27, "moment_muB": 0.0}], "structure": {"cell_ang": [[3.168, 0.0, 0.0], [0.0, 7.103, 0.0], [0.0, 0.0, 29.9]], "atoms_ang": ["Zr -3.168 0.002 8.100", "Zr -3.168 3.548 8.100", "B -3.168 -1.777 6.568", "B -4.751 1.775 9.017", "B -1.584 -1.777 7.085", "B -3.168 1.775 9.896", "Zr -4.751 0.005 10.824", "Zr -4.751 3.545 10.824", "B -4.751 -1.777 8.981", "B -6.335 1.775 11.747", "B -3.168 -1.777 9.885", "B -4.751 1.775 12.652", "Zr -6.335 -0.001 13.566", "Zr -6.335 3.551 13.566", "B -6.335 -1.777 11.735", "B -7.919 1.775 14.481", "B -4.751 -1.777 12.648", "B -6.335 1.775 15.395", "Zr -7.919 -0.001 16.309", "Zr -7.919 3.551 16.309", "B -7.919 -1.777 14.481", "B -9.503 1.775 17.227", "B -6.335 -1.777 15.395", "B -7.919 1.775 18.140", "Zr -9.503 -0.006 19.051", "Zr -9.503 3.556 19.051", "B -9.503 -1.777 17.223", "B -11.087 1.775 19.991", "B -7.919 -1.777 18.128", "B -9.503 1.775 20.895", "Zr -11.087 -0.003 21.775", "Zr -11.087 3.553 21.775", "B -11.087 -1.777 19.979", "B -12.670 1.775 22.791", "B -9.503 -1.777 20.858", "B -11.087 1.775 23.308"]}}, "notes_on_the_results": {"doubts": ["r²SCAN gave the host's atoms at the faces moments of up to 0.18 μB, though the crystal isn't a magnet. It tends to overstate metals' magnetism.", "From either of two starts, a single point for PBEsol's value kept under half the moments of the state that it repeats, so it may be another magnetic state's.", "From either of two starts, a single point for RPBE's value kept under half the moments of the state that it repeats, so it may be another magnetic state's."]}, "run_times": ["r²SCAN relaxation of the crystal, in VASP (3 atoms): 232 s on 16 vCPUs (AMD EPYC).", "a search of cuts and their faces on the learned potential PET-MAD (18 atoms): 255 s on 16 vCPUs (AMD EPYC).", "r²SCAN relaxation of a slab, in VASP, 2 runs (18 atoms): 590 to 1,002 s each on 16 vCPUs (AMD EPYC, Intel Xeon).", "r²SCAN trial of moments, in VASP (18 atoms): 900 s on 16 vCPUs (Intel Xeon).", "r²SCAN relaxation of a slab, from a shake, in VASP (18 atoms): 1,593 s on 16 vCPUs (AMD EPYC).", "r²SCAN single point of a slab, in VASP, 4 runs (18 atoms): 181 to 1,749 s each on 16 vCPUs (AMD EPYC, Intel Xeon).", "r²SCAN single point of the closed cell, in VASP (18 atoms): 494 s on 16 vCPUs (AMD EPYC).", "r²SCAN single point of a partly opened cut, in VASP, 10 runs (18 atoms): 270 to 883 s each on 16 vCPUs (AMD EPYC, Intel Xeon).", "PBEsol relaxation of the crystal, in VASP (3 atoms): 47 s on 16 vCPUs (AMD EPYC).", "PBEsol single point of the closed cell, in VASP (18 atoms): 203 s on 16 vCPUs (AMD EPYC).", "PBEsol single point of a slab, in VASP, 2 runs (18 atoms): 222 to 241 s each on 16 vCPUs (AMD EPYC).", "PBEsol single point of a partly opened cut, in VASP (18 atoms): 183 s on 16 vCPUs (AMD EPYC).", "RPBE relaxation of the crystal, in VASP (3 atoms): 37 s on 16 vCPUs (AMD EPYC).", "RPBE single point of the closed cell, in VASP (18 atoms): 175 s on 16 vCPUs (AMD EPYC).", "RPBE single point of a slab, in VASP, 2 runs (18 atoms): 271 to 288 s each on 16 vCPUs (AMD EPYC).", "RPBE single point of a partly opened cut, in VASP (18 atoms): 172 s on 16 vCPUs (AMD EPYC).", "r²SCAN+rVV10 single point of the closed cell, in VASP (18 atoms): 483 s on 16 vCPUs (AMD EPYC).", "r²SCAN+rVV10 single point of a slab, in VASP, 2 runs (18 atoms): 777 to 783 s each on 16 vCPUs (AMD EPYC).", "r²SCAN+rVV10 single point of a partly opened cut, in VASP (18 atoms): 1,097 s on 16 vCPUs (Intel Xeon).", "a search of faces in a wider cell on the learned potential PET-MAD, 6 runs (36 atoms): 373 to 848 s each on 16 vCPUs (AMD EPYC, Intel Xeon).", "r²SCAN relaxation of a slab, in VASP, 5 runs (36 atoms): 380 to 1,480 s each on 32 vCPUs (AMD EPYC, Intel Xeon).", "r²SCAN single point of a slab, in VASP, 2 runs (36 atoms): 1,807 to 2,155 s each on 32 vCPUs (AMD EPYC, Intel Xeon).", "PBEsol single point of a slab, in VASP, 3 runs (36 atoms): 667 to 1,367 s each on 32 vCPUs (AMD EPYC).", "RPBE single point of a slab, in VASP, 3 runs (36 atoms): 438 to 1,289 s each on 32 vCPUs (AMD EPYC).", "r²SCAN+rVV10 single point of a slab, in VASP, 2 runs (36 atoms): 1,501 to 2,046 s each on 32 vCPUs (AMD EPYC).", "r²SCAN phonons and stiffness of the unstrained crystal, in VASP (24 atoms): 860 s on 32 vCPUs (AMD EPYC)."]}